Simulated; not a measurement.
{"title": "Selective deposition: HfCl₄ [hafnium tetrachloride] on a layer of the inhibitor BuSH [butanethiol] on bare TiC(100)", "layer": {"each_molecule_binds_by": "BuSH → C₄H₉S* + H*", "molecules_in_the_full_cell": 3, "molecules_per_nm2": 2.5, "note": "The layer is taken as given here, whether or not it would form and last at a process's temperature."}, "notation": "A star marks what is bound to the surface, and an inhibitor's group is written as its formula in square brackets.", "series": [{"series": "Selective deposition: HfCl₄ [hafnium tetrachloride] on a layer of BuSH [butanethiol] on each surface", "what_changes": "the surface"}, {"series": "Selective deposition: each precursor on a layer of BuSH [butanethiol] on bare TiC(100)", "what_changes": "the precursor"}, {"series": "Selective deposition: HfCl₄ [hafnium tetrachloride] on a layer of each inhibitor on bare TiC(100)", "what_changes": "the inhibitor"}], "method": {"slab": "The slab was cut from the bulk crystal, with 4 atomic layers. The lowest 2 are held at the bulk's places. Learned potentials proposed the layer's packing. For this record DFT relaxed all but the 52 held atoms of the slab's 149 (Ti₅₂C₆₄H₃₀S₃), in a periodic cell of 11.02 by 11.02 Å at 90° (1.21 nm²) that is 25 Å high. Those atoms and that height are the full layer's.", "dft": "Plane-wave PAW DFT, with a cutoff of 510 eV (around which the plane waves fade out), a 2×2 mesh of k-points shifted from Γ by 0.5 and 0.5 of a step, Gaussian smearing of 0.2 eV and a dipole correction. Each gas is one molecule in a box, at the same cutoff. Structures were converged on r²SCAN+rVV10's own forces, to 0.05 eV/Å, or at worst 0.1, unless a doubt says otherwise, by our optimiser, in which a learned potential only chooses the next point. Each energy is then a single point with a search for lower electronic states, magnetic ones included. The values in optB88-vdW and rev-vdW-DF2 are such single points on r²SCAN+rVV10's structures, and not those methods' own minima or saddles.", "search": "The structures were proposed by the potential PET-MAD (PET-MAD-S 1.6, learned from r²SCAN without spin), with D3(BJ) added. For binding, the whole precursor was dropped on the layer from up to 32 starts, and the lowest were briefly annealed with the layer. A reaction's own start counts as bound too, unless the potential's way in to it has a hump that would hinder it. A lower start behind such a hump is noted, or listed as a reaction if it binds by over 1.8 eV. Each search's energies count from the lowest, in DFT, of a few forms of the layer alone, among them any lower one that it had itself made. These reactions were searched, unless a note says otherwise: the sort that is fastest on the clean face and up to two others, at the roomiest places that the layer leaves, and the likeliest of a few sorts of attack on the inhibitor. For each, the precursor was lowered into the layer from up to 32 starts, held with its bonds half made, and annealed. The lowest structures were climbed to saddles, or scanned along those bonds. Where the top was low, the precursor was also drawn back out by stages, to look for a higher point on its way in. DFT then converged the best path's top and its products, but didn't follow the path between them. A saddle has a negative curvature in DFT along the reacting bonds, and may have soft unstable motions besides. Where none was reached, the top is a structure that springs held, without the springs' energy, which can lie above or below the true saddle. Where the way in has a top too, the values are for the one whose free energy at 500 K is estimated to be higher, and each rate takes whichever is higher by its own method and temperature. A second learned potential also annealed some of the best structures, and its structure is used where DFT found that clearly lower. A lower pose or path, or another reaction altogether, may exist.", "states": "All of these are r²SCAN+rVV10's, unless a key names another method. An atom's number is its place in the cell, and a bonded neighbour is any atom within about 1.3 times the sum of the covalent radii, which at a saddle can be a mere contact. Energies count from the surface before the step, with any arriving gas far away. The dipole is the whole cell's, and is positive where its positive end is on top. The room above a site is the mean distance to the inhibitors' nearest heavy atom from points 1.5, 3 and 4.5 Å above it, each counted up to 6 Å. Positions are those of the precursor and the atoms that hold it, with the vacuum along +z.", "rates": "Rates are by transition-state theory, from each named method's energies on r²SCAN+rVV10's structures, with a value for each temperature. The spread is the range of the methods' logarithms. rev-vdW-DF2 and optB88-vdW are close kin, so their agreement shows little. Gases are ideal, with their translation, rigid rotation, symmetry number and spin. Vibrations from the clean face are r²SCAN+rVV10's harmonic ones for the same sort of state without the inhibitor, so they leave out any entropy that crowding takes. Estimated vibrations come from a rule of ours, which turns a gas's rigid motions into soft vibrations and is fitted to calculated ones, so their prefactors are only typical ones. On 919 calculated states, most of them outside that fit, it misses the free energy's thermal part by 12% on average (about 13-fold in a rate at 280 °C), and by far more with bulky ligands, so it's shifted to match a like calculated state where there is one. Every site is taken to cover 0.2 nm², to match the calculated one, to ignore its neighbours and to trap each molecule that strikes it while it's empty. Desorption follows from that by detailed balance. “At once” marks a constant over kT/h, about 10¹³ s⁻¹, where this theory fails and no spread is given. A reaction's rate is how fast an unreacted site is converted for good, if that were its only reaction. A product can fall back until its by-product leaves, or until a further step uses it up, which is assumed to take a second. Only the time that a site spends unreacted is counted, so a rate can exceed that step's. The rate includes the wait for a molecule, so it can't exceed the collisions, and methods that all reach that limit may still differ on the barrier. Tunnelling, other conformers and a weakly bound molecule's free gliding are left out, so the spread isn't the whole error. These are single steps on an ideal face, and not rates of growth."}, "known_errors": ["This method's transition states missed our check against measurements: r²SCAN+rVV10 put 18 of 19, mostly of small molecules on silicon and metals, lower against the gas than experiments do, and was off by 0.38 eV on average (76% of their mean size, or 3.7 decades in a rate at 250 °C), and rev-vdW-DF2 by 0.30 eV (59%). A second check judged r²SCAN+rVV10's mean errors by pass marks that we fixed beforehand. Its measurements are mostly of small molecules, and its desorptions mostly of weakly bound ones, near 200 K. The 55 free-energy barriers to desorption from metals were 22% off, mostly too high, which passes, but is no better than guessing one value for all (rev-vdW-DF2 was 30% off, mostly too low, and misses). Without Au and Ag r²SCAN+rVV10's error is 32%, which would miss. The 31 on bare oxides and graphite were 18% off, which passes (rev-vdW-DF2 was 29% off, and misses). The 20 prefactors of desorption were 1.5 decades off, mostly too high, which only just passes, but is no better than guessing one value for all. The 16 free-energy barriers to a first reaction on metals were 26% off, mostly too low, which misses (rev-vdW-DF2 was 26% off, mostly too low, and misses). The 14 free-energy barriers to a layer's decomposition on metals were 51% off, mostly too high, which misses, and is no better than guessing one value for all (rev-vdW-DF2 was 50% off, and misses). The worst was four times too high, in a perfect layer that left its fragments no free site, and 3 more layers gave no value. The 10 chances that a precursor reacts at a collision were 4.2 decades off, too high in 8, which misses, and is no better than guessing one value for all (rev-vdW-DF2 was 4.0 decades off, too high in 8, and misses). About half of those references are our estimates from the dose that saturates a face, whereas the calculation is for its best site. The 12 chances that H₂ or CH₄ reacts at a collision with a metal were 1.6 decades off, too high in 12, which passes (rev-vdW-DF2 was 1.0 decades off, too high in 10, and passes). The 43 full layers' densities were 27% off, which misses. On metals the outcome was right for 42 of 43 molecules that react on heating, and 18 of 27 that leave whole, which misses. Another 5 of its slowest cases hadn't ended. No rate was checked for a precursor of Mo, Ru or Hf, on a native oxide, or for any precursor on a layer.", "The layer is one packing in a small periodic cell, on an ideal slab, and a missing molecule repeats in every cell. A real layer has a range of gaps, and boundaries and dirt, and can spread aside to make room. A co-reactant can also change it, as by hydrolysing a silane's remaining ligands. So these numbers don't say whether a real film grows. No barrier in a layer has been checked against a measurement.", "Forty cases on layers were searched again, from another seed and with twice the effort. In r²SCAN+rVV10, 76 bound states moved by 0.06 eV on average (5% of the binding), and three were lower by 0.2 to 0.9 eV. 126 reactions' tops moved by 0.15 eV (13% of their mean distance from the gas's level): 12 were lower by 0.2 to 1.3 eV, and 14 higher by 0.2 to 1.0. So the fastest rate at 250 °C moved over a hundredfold on 17 of 75 faces. Both searches share their potentials and their rules for sites, and can miss the same path.", "Outside the rates, energies are electronic ones, extrapolated to no smearing, with no zero-point, thermal or entropy terms and no spin–orbit coupling. They hold for this slab and coverage, and the slab's size wasn't varied for this case.", "These are calculated steps on ideal slabs, and no forecast of whether or where a film grows, even where the methods agree. A rule that we built on such steps called 22 of 50 published cases of selective deposition rightly (44%), where always saying “no selectivity” gets 25."], "on_the_full_layer": {"the_layer_alone": {"room_above_the_roomiest_site_Å": 3.3, "work_function_eV": 2.66, "dipole_e_Å": 0.95}, "binding": {"value": {"quantity": "adsorption energy of the whole precursor, which is negative where it binds", "eV": {"r²SCAN+rVV10": -2.56, "optB88-vdW": -2.54, "rev-vdW-DF2": -2.36}, "agreement": "The slab's 3 methods with dispersion agree on the sign, and span 0.20 eV, or 8% of r²SCAN+rVV10's value."}, "held_by": "bonding of its Hf to the face's C and bonding of its Cl to the face's Ti", "shortest_distances_Å": {"its Cl to the face's Ti": 2.68, "its Hf to the face's C": 2.16}, "height_of_its_Hf_above_the_undisturbed_layer's_highest_heavy_atom_Å": -2.2, "bader_charge_of_the_bound_molecule_e": -0.48}, "reactions": [{"sort": "scission of its Hf–Cl bond", "equation": "HfCl₄ → HfCl₃* + Cl*", "outcome": "DFT converged a saddle. On the way in between the inhibitors, the potential found no hump that lay above both its own top of the reaction and a level 1.1 eV under the gas.", "doubts": ["Some of these results are doubtful; see the notes after them."], "values": [{"quantity": "energy of the saddle, from the layer and the gas apart", "eV": {"r²SCAN+rVV10": -1.57, "optB88-vdW": -1.65, "rev-vdW-DF2": -1.43}, "agreement": "The slab's 3 methods with dispersion agree on the sign, and span 0.22 eV, or 14% of r²SCAN+rVV10's value."}, {"quantity": "barrier, from the bound precursor to the saddle", "eV": {"r²SCAN+rVV10": 1.0, "optB88-vdW": 0.88, "rev-vdW-DF2": 0.93}, "agreement": "The slab's 3 methods with dispersion span 0.12 eV, or 12% of r²SCAN+rVV10's value."}, {"quantity": "that top less the same reaction's on the clean face, each from its own reactants apart, in its own cell and at its own best site, which needn't be the same one", "eV": {"r²SCAN+rVV10": -0.48, "optB88-vdW": -0.56, "rev-vdW-DF2": -0.49}, "agreement": "The slab's 3 methods with dispersion agree on the sign, and span 0.08 eV, or 17% of r²SCAN+rVV10's value."}, {"quantity": "reaction energy with all the products on the surface, from the layer and the gas apart", "eV": {"r²SCAN+rVV10": -1.81, "optB88-vdW": -1.87, "rev-vdW-DF2": -1.66}, "agreement": "The slab's 3 methods with dispersion agree on the sign, and span 0.21 eV, or 12% of r²SCAN+rVV10's value."}], "states": [{"state": "the reaction's top", "energy_eV": -1.57, "lengths_Å": {"Hf150–Cl152": 3.43, "Hf150–Ti80": 3.16, "Cl152–C99": 5.1}, "height_of_its_Hf_above_the_undisturbed_layer's_highest_heavy_atom_Å": -2.2, "bonded_neighbours_Å": {"Ti80": "C67 2.03, C92 2.14, C102 2.15, C94 2.18, C93 2.20", "C99": "Ti86 2.11, Ti85 2.11, Ti87 2.12, Ti90 2.17, Ti64 2.22", "Hf150": "C94 2.14, Cl151 2.35, Cl153 2.36, Cl154 2.37", "Cl152": "Ti84 2.76"}, "bader_charges_e": {"Ti80": 1.73, "C99": -1.76, "Hf150": 2.24, "Cl152": -0.74}, "work_function_eV": 3.72, "dipole_e_Å": 0.24}, {"state": "the products on the surface", "energy_eV": -1.81, "lengths_Å": {"Hf150–Cl152": 4.41, "Hf150–Ti80": 3.21, "Cl152–C99": 5.12}, "height_of_its_Hf_above_the_undisturbed_layer's_highest_heavy_atom_Å": -2.2, "bonded_neighbours_Å": {"Ti80": "C67 2.05, C102 2.13, C92 2.14, C94 2.19, C93 2.21", "C99": "Ti87 2.11, Ti86 2.11, Ti85 2.12, Ti90 2.18, Ti64 2.22", "Hf150": "C94 2.10, Cl154 2.34, Cl153 2.35, Cl151 2.35", "Cl152": "Ti84 2.53"}, "bader_charges_e": {"Ti80": 1.76, "C99": -1.76, "Hf150": 2.21, "Cl152": -0.73}, "work_function_eV": 3.61, "dipole_e_Å": 0.32}], "positions_Å": {"the reaction's top": "Ti64 3.81 2.97 10.27; C67 0.00 0.01 10.32; Ti80 0.00 -0.01 12.35; Ti84 2.52 -1.60 12.44; Ti85 4.19 0.89 12.34; Ti86 1.75 2.55 12.43; Ti87 3.37 5.03 12.39; Ti90 5.95 3.40 12.34; C92 0.40 -2.11 12.45; C93 2.15 0.46 12.41; C94 -0.41 2.08 12.77; C99 3.82 2.97 12.49; C102 -2.10 -0.46 12.46; Hf150 -0.24 1.85 14.89; Cl151 -1.45 3.74 15.59; Cl152 1.73 -0.95 15.00; Cl153 1.95 2.63 15.28; Cl154 -1.32 0.20 16.20"}, "notes_on_the_results": {"doubts": ["Its saddle wasn't followed down to the reactants and the products."]}}], "not_searched": ["No further reaction was searched, since in the learned potential the precursor reacts freely with the face itself."], "rates": {"celsius": [150, 250, 350], "gas_pressure_Pa": 10, "log10_collisions_with_a_site_per_second": [4.2, 4.1, 4.1], "the_whole_molecule": {"vibrations": "estimated", "entropy_of_adsorption_J_per_mol_K_at_250_C_and_1_bar": -188, "desorption": {"log10_prefactor_per_second_at_250_C": 17.7, "arrhenius_activation_energy_eV_at_250_C": {"r²SCAN+rVV10": 2.5, "rev-vdW-DF2": 2.29, "optB88-vdW": 2.47}, "log10_rate_constant_per_second": {"r²SCAN+rVV10": [-12.0, -6.3, -2.5], "rev-vdW-DF2": [-9.6, -4.4, -0.8], "optB88-vdW": [-11.7, -6.1, -2.3], "spread": [2.4, 1.9, 1.7]}}, "log10_share_of_sites_taken_if_it_did_not_react": {"r²SCAN+rVV10": [0.0, 0.0, 0.0], "rev-vdW-DF2": [0.0, 0.0, 0.0], "optB88-vdW": [0.0, 0.0, 0.0], "spread": [0.0, 0.0, 0.0]}}, "reactions": [{"equation": "HfCl₄ → HfCl₃* + Cl*", "note": "By r²SCAN+rVV10 at 150 °C its product mostly falls back, so its rate rests on the assumed further step, and would be higher if that is quicker.", "vibrations": "from the clean face and estimated", "over_its_transition_state_from_the_bound_molecule": {"log10_prefactor_per_second_at_250_C": 13.1, "arrhenius_activation_energy_eV_at_250_C": {"r²SCAN+rVV10": 1.04, "rev-vdW-DF2": 0.97, "optB88-vdW": 0.93}, "log10_rate_constant_per_second": {"r²SCAN+rVV10": [0.7, 3.1, 4.7], "rev-vdW-DF2": [1.5, 3.7, 5.2], "optB88-vdW": [2.0, 4.2, 5.6], "spread": [1.3, 1.1, 0.9]}}, "log10_reverse_rate_constant_per_second": {"r²SCAN+rVV10": [9.3, 9.8, 10.2], "rev-vdW-DF2": [9.5, 10.0, 10.3], "optB88-vdW": [9.6, 10.1, 10.4], "spread": [0.3, 0.3, 0.2]}, "log10_rate_of_first_reaching_its_product_per_site_per_second": {"r²SCAN+rVV10": [0.7, 3.0, 4.0], "rev-vdW-DF2": [1.5, 3.6, 4.0], "optB88-vdW": [2.0, 3.8, 4.1], "spread": [1.3, 0.8, 0.1]}, "log10_rate_per_site_per_second": {"r²SCAN+rVV10": [-8.6, -6.8, -5.5], "rev-vdW-DF2": [-8.0, -6.3, -5.1], "optB88-vdW": [-7.6, -5.9, -4.8], "spread": [1.0, 0.9, 0.7]}}]}}, "on_the_layer_with_one_molecule_missing": {"the_layer_alone": {"room_above_the_roomiest_site_Å": 4.2, "work_function_eV": 3.04, "dipole_e_Å": 0.69}, "binding": {"value": {"quantity": "adsorption energy of the whole precursor, which is negative where it binds", "eV": {"r²SCAN+rVV10": -2.95, "optB88-vdW": -2.86, "rev-vdW-DF2": -2.68}, "agreement": "The slab's 3 methods with dispersion agree on the sign, and span 0.27 eV, or 9% of r²SCAN+rVV10's value."}, "held_by": "bonding of its Hf to the face's C and bonding of its Cl to the face's Ti", "shortest_distances_Å": {"its Cl to the face's Ti": 2.72, "its Hf to the face's C": 2.08}, "height_of_its_Hf_above_the_undisturbed_layer's_highest_heavy_atom_Å": -1.9, "bader_charge_of_the_bound_molecule_e": -0.54}, "reactions": [{"sort": "scission of its Hf–Cl bond", "equation": "HfCl₄ → HfCl₃* + Cl*", "outcome": "DFT converged a saddle, which in the learned potential leads from the whole precursor to the products. On the way in between the inhibitors, the potential found no hump that lay above both its own top of the reaction and a level 1.1 eV under the gas.", "values": [{"quantity": "energy of the saddle, from the layer and the gas apart", "eV": {"r²SCAN+rVV10": -1.7, "optB88-vdW": -1.73, "rev-vdW-DF2": -1.53}, "agreement": "The slab's 3 methods with dispersion agree on the sign, and span 0.20 eV, or 12% of r²SCAN+rVV10's value."}, {"quantity": "barrier, from the bound precursor to the saddle", "eV": {"r²SCAN+rVV10": 1.25, "optB88-vdW": 1.13, "rev-vdW-DF2": 1.16}, "agreement": "The slab's 3 methods with dispersion span 0.12 eV, or 10% of r²SCAN+rVV10's value."}, {"quantity": "that top less the same reaction's on the clean face, each from its own reactants apart, in its own cell and at its own best site, which needn't be the same one", "eV": {"r²SCAN+rVV10": -0.61, "optB88-vdW": -0.64, "rev-vdW-DF2": -0.59}, "agreement": "The slab's 3 methods with dispersion agree on the sign, and span 0.05 eV, or 8% of r²SCAN+rVV10's value."}, {"quantity": "reaction energy with all the products on the surface, from the layer and the gas apart", "eV": {"r²SCAN+rVV10": -1.77, "optB88-vdW": -1.79, "rev-vdW-DF2": -1.58}, "agreement": "The slab's 3 methods with dispersion agree on the sign, and span 0.21 eV, or 12% of r²SCAN+rVV10's value."}], "states": [{"state": "the reaction's top", "energy_eV": -1.7, "lengths_Å": {"Hf135–Cl137": 3.68, "Hf135–Ti82": 3.27, "Cl137–C93": 2.95}, "height_of_its_Hf_above_the_undisturbed_layer's_highest_heavy_atom_Å": -1.9, "bonded_neighbours_Å": {"Ti82": "C104 2.11, C69 2.11, C95 2.15, C103 2.17, C94 2.25, Cl136 2.87", "C93": "Ti85 2.08, Ti59 2.11, Ti84 2.11, Ti86 2.13, Ti80 2.22", "Hf135": "C94 2.10, Cl139 2.34, Cl138 2.35, Cl136 2.35", "Cl137": "Ti84 2.66"}, "bader_charges_e": {"Ti82": 1.78, "C93": -1.67, "Hf135": 2.22, "Cl137": -0.73}, "work_function_eV": 3.95, "dipole_e_Å": 0.09}, {"state": "the products on the surface", "energy_eV": -1.77, "lengths_Å": {"Hf135–Cl137": 4.34, "Hf135–Ti82": 3.21, "Cl137–C93": 3.09}, "height_of_its_Hf_above_the_undisturbed_layer's_highest_heavy_atom_Å": -1.9, "bonded_neighbours_Å": {"Ti82": "C69 2.10, C104 2.11, C95 2.14, C103 2.17, C94 2.24, Cl136 2.93", "C93": "Ti85 2.10, Ti84 2.10, Ti59 2.13, Ti86 2.14, Ti80 2.20", "Hf135": "C94 2.09, Cl139 2.33, Cl138 2.34, Cl136 2.35", "Cl137": "Ti84 2.48"}, "bader_charges_e": {"Ti82": 1.77, "C93": -1.68, "Hf135": 2.2, "Cl137": -0.72}, "work_function_eV": 3.9, "dipole_e_Å": 0.12}], "positions_Å": {"the reaction's top": "Ti59 13.13 0.44 10.29; C69 10.17 4.23 10.33; Ti80 11.02 -0.01 12.39; Ti82 10.16 4.28 12.45; Ti84 13.54 -1.60 12.48; Ti85 15.21 0.92 12.38; Ti86 12.78 2.58 12.40; C93 13.18 0.48 12.40; C94 10.61 2.11 12.77; C95 12.27 4.67 12.44; C103 8.04 3.82 12.48; C104 9.74 6.35 12.50; Hf135 10.84 2.17 14.86; Cl136 9.94 4.30 15.31; Cl137 12.76 -0.96 14.94; Cl138 9.62 0.57 16.06; Cl139 13.11 2.60 15.22"}}], "not_searched": ["No further reaction was searched, since in the learned potential the precursor reacts freely with the face itself."], "rates": {"celsius": [150, 250, 350], "gas_pressure_Pa": 10, "log10_collisions_with_a_site_per_second": [4.2, 4.1, 4.1], "the_whole_molecule": {"vibrations": "estimated", "entropy_of_adsorption_J_per_mol_K_at_250_C_and_1_bar": -188, "desorption": {"log10_prefactor_per_second_at_250_C": 17.7, "arrhenius_activation_energy_eV_at_250_C": {"r²SCAN+rVV10": 2.89, "rev-vdW-DF2": 2.62, "optB88-vdW": 2.8}, "log10_rate_constant_per_second": {"r²SCAN+rVV10": [-16.7, -10.1, -5.6], "rev-vdW-DF2": [-13.5, -7.5, -3.5], "optB88-vdW": [-15.6, -9.2, -4.9], "spread": [3.2, 2.6, 2.1]}}, "log10_share_of_sites_taken_if_it_did_not_react": {"r²SCAN+rVV10": [0.0, 0.0, 0.0], "rev-vdW-DF2": [0.0, 0.0, 0.0], "optB88-vdW": [0.0, 0.0, 0.0], "spread": [0.0, 0.0, 0.0]}}, "reactions": [{"equation": "HfCl₄ → HfCl₃* + Cl*", "note": "By r²SCAN+rVV10 at 150 °C its product mostly falls back, so its rate rests on the assumed further step, and would be higher if that is quicker.", "vibrations": "from the clean face and estimated", "over_its_transition_state_from_the_bound_molecule": {"log10_prefactor_per_second_at_250_C": 13.1, "arrhenius_activation_energy_eV_at_250_C": {"r²SCAN+rVV10": 1.3, "rev-vdW-DF2": 1.2, "optB88-vdW": 1.18}, "log10_rate_constant_per_second": {"r²SCAN+rVV10": [-2.3, 0.6, 2.6], "rev-vdW-DF2": [-1.2, 1.5, 3.4], "optB88-vdW": [-0.9, 1.8, 3.6], "spread": [1.4, 1.2, 1.0]}}, "log10_reverse_rate_constant_per_second": {"r²SCAN+rVV10": [11.3, 11.5, 11.6], "rev-vdW-DF2": [11.6, 11.7, 11.8], "optB88-vdW": [11.6, 11.7, 11.8], "spread": [0.3, 0.2, 0.2]}, "log10_rate_of_first_reaching_its_product_per_site_per_second": {"r²SCAN+rVV10": [-2.3, 0.6, 2.6], "rev-vdW-DF2": [-1.2, 1.5, 3.3], "optB88-vdW": [-0.9, 1.8, 3.5], "spread": [1.4, 1.2, 0.9]}, "log10_rate_per_site_per_second": {"r²SCAN+rVV10": [-13.7, -10.9, -9.0], "rev-vdW-DF2": [-12.8, -10.2, -8.4], "optB88-vdW": [-12.5, -9.9, -8.2], "spread": [1.2, 1.0, 0.8]}}]}}, "run_times": ["annealing of the layer with the learned potential PET-MAD and D3(BJ), 2 runs (134 to 149 atoms): 289 to 471 s each on 16 vCPUs (AMD EPYC).", "search for the precursor's poses on the layer with the learned potential PET-MAD and D3(BJ), 2 runs (139 to 154 atoms): 529 to 797 s each on 16 vCPUs (AMD EPYC).", "search for the precursor's reaction in the layer with the learned potential PET-MAD and D3(BJ), 2 runs (139 to 154 atoms): 1,716 to 3,702 s each on 16 vCPUs (AMD EPYC).", "r²SCAN+rVV10 relaxation of a molecule in the DFT code, with the learned potential PET-MAD choosing the steps (5 atoms): 25 s on 8 vCPUs (AMD EPYC).", "r²SCAN+rVV10 single point of a molecule in the DFT code, with a search for lower electronic states (5 atoms): 30 s on 8 vCPUs (AMD EPYC).", "r²SCAN+rVV10 relaxation, with the learned potential PET-MAD choosing the steps, 13 runs (134 to 154 atoms): 61 to 709 s each on 16 vCPUs (AMD EPYC, Intel Xeon).", "anneals by molecular dynamics, and relaxations with a learned potential, and not DFT, 6 runs (139 to 154 atoms): 71 to 180 s each on one shared H100.", "r²SCAN+rVV10 single point, with a search for lower electronic states, 8 runs (134 to 154 atoms): 462 to 1,487 s each on 16 vCPUs (AMD EPYC, Intel Xeon).", "r²SCAN+rVV10 search for a saddle in the DFT code, with the learned potential PET-MAD choosing the steps, 4 runs (139 to 154 atoms): 201 to 511 s each on 16 vCPUs (Intel Xeon).", "rev-vdW-DF2 single point, with a search for lower electronic states, 8 runs (134 to 154 atoms): 236 to 862 s each on 16 vCPUs (AMD EPYC, Intel Xeon).", "optB88-vdW single point, with a search for lower electronic states, 8 runs (134 to 154 atoms): 237 to 1,215 s each on 16 vCPUs (AMD EPYC, Intel Xeon).", "rev-vdW-DF2 single point of a molecule in the DFT code, with a search for lower electronic states (5 atoms): 24 s on 8 vCPUs (AMD EPYC).", "optB88-vdW single point of a molecule in the DFT code, with a search for lower electronic states (5 atoms): 24 s on 8 vCPUs (AMD EPYC)."]}